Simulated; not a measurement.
{"formula": "Ba2BN2Cl", "space_group": "I4_132", "property": "lattice thermal conductivity", "of": {"temperature_K": 300}, "method": {"name": "the phonons' Boltzmann equation by relaxation times, with three-phonon and isotope scattering, and wave-like tunnelling between branches, on forces from r²SCAN", "program": "The DFT code and phono3py 4.13, with our own scripts for the force constants", "known_error": "In our tests near 300 K, some in PBEsol, crystals that were too anharmonic for this method or had imaginary modes came out at 0.3 to 4 times the measured value."}, "notes": ["The crystal is taken as perfectly ordered, and any mixing of its elements on one kind of site, as in a solid solution, would usually lower the conductivity, and greatly if their masses differ widely.", "An element's sites are numbered in the order in which the structure lists them.", "Wavevectors q are in the reciprocal axes of the conventional cell.", "The remaining notes are on the crystal's structure and ground state.", "A real form can lie above another if it is made at high pressure or temperature. DFT can also misrank two forms, as r²SCAN puts rutile above anatase, and hcp Co above bcc.", "The gap in r²SCAN is typically 20 to 30% too narrow, by our tests."], "caution": "Some of these results are doubtful; see the notes after them.", "values": {"conductivity_W_per_m_K": null}, "structure": {"cell": {"a": 14.743}, "sites": [["Ba", "8b", 0.875, 0.875, 0.875], ["Ba", "16e", 0.0312, 0.0312, 0.0312], ["Ba", "24f", 0.4089, 0, 0.25], ["B", "24h", 0.125, 0.4144, 0.8356], ["N", "48i", 0.0423, 0.4399, 0.8631], ["Cl", "24h", 0.125, 0.2337, 0.0163]], "relaxed_in": "r²SCAN", "starting_structure": "a calculated one from the Materials Project"}, "ground_state": {"method": "r²SCAN", "program": "dft", "energy_above_hull_meV_per_atom": 10, "magnetic_order": "none"}, "notes_on_the_results": {"notes": ["The conductivity isn't settled, since the fitted force constants give imaginary phonons, among them one of 17i cm⁻¹ at q = (2/3, 1/3, 1/3) (in the Brillouin zone of I4_132), with 78% of its kinetic energy on Ba (38% on Ba3 and 25% on Ba2) and 11% on Cl, so the crystal may be unstable at 0 K in this method, though the error from the fit or the k-points can be as large in a soft mode.", "With the imaginary modes simply left out, phono3py gives 0.49 W/(m K) at 300 K, as a mean over directions. That is by relaxation times and tunnelling, and without four-phonon scattering. It may be far off, and counts as no value. In our test in DFT, five real crystals with modes of up to 110i cm⁻¹ came out at 0.3 to 1.9 times their measured conductivities.", "Its harmonic spectrum, by frozen waves, leaves it unsettled whether any mode is imaginary. The lowest came out at 9i cm⁻¹ at H.", "The remaining notes are on the crystal's structure and ground state.", "The crystal lies 10 meV per atom above another structure of this formula, one from OQMD in space group R-3m."]}, "run_times": {"this_property": ["Drawing of randomly displaced supercells: 5 s on 4 vCPUs (Intel Xeon).", "r²SCAN single point, 24 runs: from 36 s (216 atoms, 1 k-point) to 3.2 min (360 atoms, 2 k-points) on 16 vCPUs (Intel Xeon), summing to 38 min.", "r²SCAN DFPT permittivity and Born charges with their ground state (72 atoms, 2×2×2 k-mesh, further k-points of its own for the field's response): 72 s on 16 vCPUs (Intel Xeon).", "phono3py, harmonic phonons, after a fit of force constants to given forces (72 atoms, 125 q-points): 4.2 min on 16 vCPUs (AMD EPYC).", "phono3py, phonon Boltzmann transport by relaxation times with three-phonon scattering, after a fit of force constants to given forces (72 atoms, 125 q-points): 9.6 min on 16 vCPUs (AMD EPYC).", "Together these used 14 vCPU-hours."]}}